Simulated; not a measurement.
{"series": "Core levels of the products of the adsorption of HBr on monoclinic HfO₂(001)", "what_changes": "how the surface is ended", "about": "These values are gathered from the members' own records, and the series may have further members that aren't given here. A pair of members is compared in the methods that have both. The methods disagree on it if two put it in opposite orders, each by more than any stated margin, and it's otherwise too close to tell if one is within that margin. Signs are counted likewise. A percentage is null where the mean size is within the margin. Agreement between methods doesn't show that they're right.", "quantities": [{"quantity": "Br 3d5/2 binding energy from the clean face's vacuum level, in eV", "methods_and_checks": ["Plane-wave PAW DFT in VASP 6.6.1, as the difference of total energies with and without a core hole, corrected on a surface for the hole's periodic images. Each functional takes the same structure, which r²SCAN+rVV10 in our DFT code relaxed, mostly from a learned potential's proposal. Each element's binding energies are tied to one measured line, so the functionals' agreement on their size shows little, and it's their changes between members that test them. The runs have a frozen core, and on our test molecules r²SCAN's 2p shifts of Al, Si, P and S were on average 6 to 7% larger than all-electron PySCF's, by up to 0.6 eV, and some metals' were off by as large a share or more. A small shift whose initial- and final-state parts nearly cancel can be off by a larger one. A member with unlike atoms of an element gives the sort that its note names. Unless the quantity names an element, that atom can be of another element from one member to the next, as the one that binds comes first. Outside metals each face has its own zero, its vacuum level, so a change of binding energy between faces includes that of their potentials, and spectra wouldn't show it as it stands. Members can differ in their site and coverage, and their own records have the known errors."], "members": [{"member": "bare monoclinic HfO₂(001)", "note": "3d5/2 of Br, bonded to Hf of the surface; its sort is unchecked against measurements", "r²SCAN": 74.71, "HSE06": 74.73, "PBEsol": 74.75}, {"member": "fluorinated monoclinic HfO₂(001), with 7.6 bridging F per nm²", "note": "3d5/2 of Br, bonded to Hf of the surface; its sort is unchecked against measurements", "r²SCAN": 73.9, "HSE06": 73.94, "PBEsol": 73.96}, {"member": "aminated monoclinic HfO₂(001), with 3.8 bridging NH₂ and 3.8 bridging OH per nm²", "note": "3d5/2 of Br, bonded to Hf of the surface; its sort is unchecked against measurements", "r²SCAN": 72.84, "HSE06": 72.83, "PBEsol": 72.94}, {"member": "hydroxylated monoclinic HfO₂(001), with 7.6 bridging OH per nm²", "note": "3d5/2 of Br, bonded to Hf of the surface; its sort is unchecked against measurements", "r²SCAN": 73.49, "HSE06": 73.52, "PBEsol": 73.57}], "agreement": {"margin": 0.1, "all methods": {"on_each_member's_sign": {"agree": 4, "disagree": 0}, "on_each_pair's_order": {"agree": 6, "disagree": 0}}, "HSE06 against r²SCAN": {"on_each_member's_sign": {"agree": 4, "disagree": 0}, "on_each_pair's_order": {"agree": 6, "disagree": 0}, "mean_difference": 0.02, "mean_absolute_difference_as_percent_of_the_mean_size": 0.0, "mean_absolute_difference_in_changes_between_members_as_percent_of_their_mean_size": 2.7}, "PBEsol against r²SCAN": {"on_each_member's_sign": {"agree": 4, "disagree": 0}, "on_each_pair's_order": {"agree": 6, "disagree": 0}, "mean_difference": 0.07, "mean_absolute_difference_as_percent_of_the_mean_size": 0.1, "mean_absolute_difference_in_changes_between_members_as_percent_of_their_mean_size": 3.3}}}, {"quantity": "shift from free HBr's Br bonded to H, in eV", "methods_and_checks": ["Plane-wave PAW DFT in VASP 6.6.1, as the difference of total energies with and without a core hole, corrected on a surface for the hole's periodic images. Each functional takes the same structure, which r²SCAN+rVV10 in our DFT code relaxed, mostly from a learned potential's proposal. Each element's binding energies are tied to one measured line, so the functionals' agreement on their size shows little, and it's their changes between members that test them. The runs have a frozen core, and on our test molecules r²SCAN's 2p shifts of Al, Si, P and S were on average 6 to 7% larger than all-electron PySCF's, by up to 0.6 eV, and some metals' were off by as large a share or more. A small shift whose initial- and final-state parts nearly cancel can be off by a larger one. A member with unlike atoms of an element gives the sort that its note names. Unless the quantity names an element, that atom can be of another element from one member to the next, as the one that binds comes first. Outside metals each face has its own zero, its vacuum level, so a change of binding energy between faces includes that of their potentials, and spectra wouldn't show it as it stands. Members can differ in their site and coverage, and their own records have the known errors."], "members": [{"member": "bare monoclinic HfO₂(001)", "note": "3d5/2 of Br, bonded to Hf of the surface; counted from free HBr's Br bonded to H; its sort is unchecked against measurements", "r²SCAN": -2.65, "HSE06": -2.63, "PBEsol": -2.61}, {"member": "fluorinated monoclinic HfO₂(001), with 7.6 bridging F per nm²", "note": "3d5/2 of Br, bonded to Hf of the surface; counted from free HBr's Br bonded to H; its sort is unchecked against measurements", "r²SCAN": -3.46, "HSE06": -3.42, "PBEsol": -3.4}, {"member": "aminated monoclinic HfO₂(001), with 3.8 bridging NH₂ and 3.8 bridging OH per nm²", "note": "3d5/2 of Br, bonded to Hf of the surface; counted from free HBr's Br bonded to H; its sort is unchecked against measurements", "r²SCAN": -4.52, "HSE06": -4.53, "PBEsol": -4.42}, {"member": "hydroxylated monoclinic HfO₂(001), with 7.6 bridging OH per nm²", "note": "3d5/2 of Br, bonded to Hf of the surface; counted from free HBr's Br bonded to H; its sort is unchecked against measurements", "r²SCAN": -3.87, "HSE06": -3.84, "PBEsol": -3.79}], "agreement": {"margin": 0.1, "all methods": {"on_each_member's_sign": {"agree": 4, "disagree": 0}, "on_each_pair's_order": {"agree": 6, "disagree": 0}}, "HSE06 against r²SCAN": {"on_each_member's_sign": {"agree": 4, "disagree": 0}, "on_each_pair's_order": {"agree": 6, "disagree": 0}, "mean_difference": 0.02, "mean_absolute_difference_as_percent_of_the_mean_size": 0.7, "mean_absolute_difference_in_changes_between_members_as_percent_of_their_mean_size": 2.7}, "PBEsol against r²SCAN": {"on_each_member's_sign": {"agree": 4, "disagree": 0}, "on_each_pair's_order": {"agree": 6, "disagree": 0}, "mean_difference": 0.07, "mean_absolute_difference_as_percent_of_the_mean_size": 1.9, "mean_absolute_difference_in_changes_between_members_as_percent_of_their_mean_size": 3.3}}}, {"quantity": "shift from the substrate's own line, of a surface atom that the species has changed, in eV", "methods_and_checks": ["Plane-wave PAW DFT in VASP 6.6.1, as the difference of total energies with and without a core hole, corrected on a surface for the hole's periodic images. Each functional takes the same structure, which r²SCAN+rVV10 in our DFT code relaxed, mostly from a learned potential's proposal. Each element's binding energies are tied to one measured line, so the functionals' agreement on their size shows little, and it's their changes between members that test them. The runs have a frozen core, and on our test molecules r²SCAN's 2p shifts of Al, Si, P and S were on average 6 to 7% larger than all-electron PySCF's, by up to 0.6 eV, and some metals' were off by as large a share or more. A small shift whose initial- and final-state parts nearly cancel can be off by a larger one. A member with unlike atoms of an element gives the sort that its note names. Unless the quantity names an element, that atom can be of another element from one member to the next, as the one that binds comes first. Outside metals each face has its own zero, its vacuum level, so a change of binding energy between faces includes that of their potentials, and spectra wouldn't show it as it stands. Members can differ in their site and coverage, and their own records have the known errors."], "members": [{"member": "bare monoclinic HfO₂(001)", "note": "4f7/2 of surface Hf bonded to 4 O, and to Br of the species; its sort is unchecked against measurements", "r²SCAN": -0.07, "HSE06": -0.07, "PBEsol": -0.04}, {"member": "fluorinated monoclinic HfO₂(001), with 7.6 bridging F per nm²", "note": "4f7/2 of surface Hf bonded to 4 O and 2 F, and to Br of the species; its sort is unchecked against measurements", "r²SCAN": 0.46, "HSE06": 0.48, "PBEsol": 0.43}, {"member": "aminated monoclinic HfO₂(001), with 3.8 bridging NH₂ and 3.8 bridging OH per nm²", "note": "4f7/2 of surface Hf bonded to 5 O and N, and to Br of the species; its sort is unchecked against measurements", "r²SCAN": -0.2, "HSE06": -0.22, "PBEsol": -0.19}, {"member": "hydroxylated monoclinic HfO₂(001), with 7.6 bridging OH per nm²", "note": "4f7/2 of surface Hf bonded to 6 O, and to Br of the species; its sort is unchecked against measurements", "r²SCAN": 0.32, "HSE06": 0.34, "PBEsol": 0.3}], "agreement": {"margin": 0.1, "all methods": {"on_each_member's_sign": {"agree": 3, "disagree": 0, "too_close_to_tell": 1}, "on_each_pair's_order": {"agree": 6, "disagree": 0}}, "HSE06 against r²SCAN": {"on_each_member's_sign": {"agree": 3, "disagree": 0, "too_close_to_tell": 1}, "on_each_pair's_order": {"agree": 6, "disagree": 0}, "mean_difference": 0.005, "mean_absolute_difference_as_percent_of_the_mean_size": 5.7, "mean_absolute_difference_in_changes_between_members_as_percent_of_their_mean_size": 5.9}, "PBEsol against r²SCAN": {"on_each_member's_sign": {"agree": 3, "disagree": 0, "too_close_to_tell": 1}, "on_each_pair's_order": {"agree": 6, "disagree": 0}, "mean_difference": -0.0025, "mean_absolute_difference_as_percent_of_the_mean_size": 8.6, "mean_absolute_difference_in_changes_between_members_as_percent_of_their_mean_size": 8.9}}}]}